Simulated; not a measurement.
{"material": "amorphous SiO₂/largely crystalline HfO₂ with an oxide layer of 50% B and 50% Sc, at 10.9×10¹⁴ cations/cm²", "family": "thinner and thicker dipole layers between amorphous silica and largely crystalline hafnia", "design": {"dopant": "Sc", "codopant": "B", "share": 50, "cations": 12}, "added_cations_1e14_per_cm2": {"B": 5.44, "Sc": 5.44}, "method": "Learned potentials made this structure. NEP89 quenched the two films, and PET-MAD relaxed them, and then, with every mass set to 25 u, melted the middle of the stack at 5000 K, held it at 3200 K for 4.5 ps, cooled it to 1400 K in 9 ps and then to 100 K, and relaxed it. r²SCAN at 500 eV (PAW, Γ point, dipole correction) then relaxed it for up to 12 steps, towards 0.12 eV/Å. Atoms tagged 0 stayed where the potentials put them, and those tagged 2 moved as one body. The undoped stacks' and crystalline oxides' values were calculated beforehand in the DFT code, with the same PAW files. A threshold shift is the vacuum step of a blank, which is the same stack with a layer of HfO₂, less this stack's. The blank's layer has as many cations as this one. What HSE06 adds to the blank is taken from a blank with eight. No cell was tested for whether bonds still join the silica to the hafnia.", "check_against_measurements": "At this dose the method failed its check. With La, Al and Y, mean shifts from the blank were 0.37 V off, where predicting no shift gives 0.29, though the three came out in the measured order. From the stack with no layer, which wasn't the check's zero, they were 0.20 V off. The measured values were interpolated or scaled from other doses, and the other elements and quantities are unchecked at this one. No measured shift was compared for B. Measured with Sc alone, in other stacks: −0.05 V for a whole film of its oxide, with fixed charge taken out (Adachi et al., ECS Transactions 11(4), 157, 2007).", "limits": "There is no silicon channel, gate metal or fixed charge, and the layer was put at the interface by hand. The potentials have no explicit long-range electrostatics. PET-MAD's energies favour large dipoles more than r²SCAN's do, so it probably exaggerates differences between layers. The slab's free faces can set its gap. The melt's height is fixed by an assumed volume for each oxide, which the added thickness mostly repeats.", "note": "This is one small glass. Its step scatters from glass to glass by 0.6 to 1.2 V, depending on the layer, so only the mean of many is a prediction. A state's shares are as the DFT code divides it among the atoms, and another division would give other shares.", "zero_of_the_shifts": "The blank only adds HfO₂ to HfO₂, which should shift nothing, yet its vacuum step lies 0.41 ± 0.05 V from that of the stack with no layer, for an unknown cause. So the zero of these shifts is unsure by about that much, and those from the blank were mostly more negative than the measured ones. This layer's mean shift is negative from the blank and positive from the stack with no layer, so the calculation doesn't show which way it moves a threshold.", "threshold_shift_of_all_cells_V": {"mean": -0.246, "standard_error": 0.081, "cells": 127, "mean_from_the_stack_with_no_layer": 0.161}, "r2SCAN": {"vacuum_step_hafnia_less_silica_eV": -1.674, "slab_gap_eV": 4.147, "highest_filled_state_shares": {"O": 0.95, "Si": 0.01, "Hf": 0.02, "Sc": 0.02, "B": 0.01}, "lowest_empty_state_shares": {"O": 0.45, "Si": 0.0, "Hf": 0.53, "Sc": 0.02, "B": 0.0}, "threshold_shift_V": 0.265, "largest_force_left_eV_per_angstrom": 0.062, "dopants": {"B": {"effective_coordination_number": 2.95, "oxygen_bond_angstrom": 1.368, "share_of_its_oxygens_on_Si": 0.06, "share_of_its_oxygens_on_Hf": 0.69}, "Sc": {"effective_coordination_number": 4.97, "oxygen_bond_angstrom": 2.084, "share_of_its_oxygens_on_Si": 0.19, "share_of_its_oxygens_on_Hf": 0.65}}, "Si_O_Si_bridges": 45, "oxygens_on_one_Si": 6, "O_O_bonds": 0}, "structure_from_the_learned_potentials": {"cell_angstrom": [10.5, 10.5, 30.0], "elements": "O O Si O O O O O O O Si O O O Si Si O O Si Si O O Si Si O O Si O Si Si O Si Si Si Si Si O Si Si O Si O Si O O O O O Si O O O O O O Si O O O O O O O Si O O Si O O O O O Hf O O Hf O O O O O Hf Hf Hf O Hf O O O O Hf O O O Hf O O Hf Hf O O O O O O O Hf O O O Hf Hf Hf O O O O O O O O Hf O O O Hf Hf Hf O Hf O Hf O O Hf O O O O Hf Hf Hf O O O O O O Sc Sc B Sc B O O O O Sc O B B O O O O Sc O O B O O B O Sc", "tags": "010111010010110100001001011111000111000000000101000011110111110111111000211212212211112222212211112211211212211121122121221121121222211211221221111111111111111111111111111111", "positions_angstrom": [[8.918, 8.432, 8.502], [2.738, 1.144, 11.872], [9.775, 1.052, 7.269], [7.896, 10.074, 10.192], [9.888, 8.307, 10.951], [5.869, 0.571, 11.558], [4.837, 8.443, 8.1], [0.966, 7.883, 13.1], [6.283, 1.078, 8.716], [0.777, 1.049, 6.681], [7.267, 7.543, 12.522], [5.702, 6.305, 5.672], [1.397, 10.08, 10.233], [4.686, 6.478, 10.044], [7.134, 6.383, 6.544], [1.355, 1.839, 12.496], [3.78, 4.45, 5.417], [2.109, 9.531, 5.556], [1.842, 8.138, 6.398], [5.511, 2.351, 8.07], [8.843, 7.285, 13.157], [2.535, 3.349, 7.371], [4.111, 5.93, 6.068], [8.195, 3.617, 10.536], [6.579, 3.515, 7.848], [3.09, 9.092, 12.294], [0.606, 0.987, 9.985], [4.649, 4.561, 11.912], [10.221, 7.349, 12.21], [8.528, 8.607, 10.07], [4.159, 5.885, 7.692], [8.142, 3.76, 7.57], [2.794, 3.078, 8.94], [10.416, 4.352, 12.478], [3.715, 5.433, 10.893], [2.578, 7.675, 12.909], [8.94, 2.442, 6.969], [2.239, 0.499, 6.254], [9.228, 8.556, 6.912], [8.087, 7.658, 6.142], [5.133, 6.892, 8.535], [8.111, 5.044, 6.545], [3.501, 2.99, 6.106], [4.367, 2.756, 9.139], [4.866, 2.257, 6.596], [0.161, 1.364, 11.481], [2.849, 6.98, 5.749], [7.092, 4.633, 11.096], [3.508, 9.333, 8.43], [3.264, 0.193, 7.536], [6.653, 6.576, 8.086], [2.259, 8.384, 7.967], [7.466, 7.648, 10.894], [2.881, 6.449, 11.9], [1.298, 3.475, 12.561], [2.779, 10.182, 11.126], [0.204, 7.961, 6.454], [2.78, 4.468, 9.937], [7.654, 2.127, 10.575], [6.404, 6.258, 12.955], [6.678, 8.837, 13.242], [6.24, 9.312, 18.179], [8.663, 4.085, 9.081], [6.825, 0.792, 10.273], [3.823, 9.838, 9.936], [0.134, 5.838, 11.855], [6.188, 4.711, 12.444], [1.689, 2.075, 9.462], [9.554, 4.426, 13.852], [9.102, 10.183, 6.66], [2.8, 1.732, 5.324], [9.939, 0.973, 8.888], [10.314, 8.04, 24.25], [8.485, 0.02, 21.104], [9.77, 7.8, 16.382], [6.814, 2.792, 24.252], [1.527, 5.21, 21.075], [1.567, 4.085, 24.624], [3.314, 1.317, 22.862], [2.639, 0.285, 16.042], [10.313, 9.292, 22.666], [3.314, 2.791, 24.25], [6.145, 0.899, 17.346], [9.859, 6.645, 19.624], [3.754, 6.605, 16.622], [7.093, 4.711, 17.289], [8.564, 1.646, 24.676], [3.314, 6.568, 22.864], [6.815, 6.567, 22.864], [8.563, 9.335, 24.624], [8.565, 5.455, 23.151], [10.057, 1.749, 19.942], [10.315, 6.569, 22.86], [1.563, 1.644, 24.674], [1.085, 1.522, 15.867], [1.68, 10.472, 21.008], [6.927, 1.127, 19.25], [0.352, 3.481, 20.685], [3.314, 8.041, 24.251], [5.064, 1.645, 24.676], [3.428, 9.451, 19.422], [7.864, 10.214, 16.414], [10.314, 1.318, 22.864], [1.643, 3.355, 15.833], [6.959, 4.107, 19.297], [5.065, 6.895, 24.676], [6.745, 6.042, 20.16], [6.813, 9.29, 22.668], [10.313, 4.042, 22.67], [7.397, 6.666, 16.102], [6.811, 9.741, 20.219], [1.121, 4.443, 17.394], [6.816, 8.04, 24.251], [5.969, 7.888, 20.227], [8.738, 4.411, 16.22], [5.06, 4.086, 24.625], [8.561, 4.087, 24.626], [6.938, 2.618, 16.662], [6.814, 1.318, 22.864], [4.594, 2.82, 20.376], [8.567, 6.894, 24.676], [5.064, 0.204, 23.151], [0.681, 8.041, 20.442], [0.564, 5.916, 15.911], [3.314, 4.041, 22.666], [3.34, 4.582, 20.286], [10.234, 9.911, 20.308], [1.563, 0.205, 23.149], [5.116, 5.3, 21.067], [5.064, 5.455, 23.152], [5.064, 9.335, 24.624], [8.563, 0.206, 23.151], [6.814, 4.04, 22.668], [3.368, 6.864, 19.848], [3.528, 1.082, 19.979], [1.562, 9.336, 24.622], [8.114, 6.359, 18.527], [10.312, 4.592, 19.148], [3.314, 9.29, 22.667], [10.314, 2.791, 24.252], [2.615, 8.372, 20.828], [1.563, 5.455, 23.152], [1.563, 6.895, 24.676], [8.582, 5.803, 21.04], [7.666, 0.967, 14.374], [5.021, 0.267, 15.498], [8.847, 8.59, 19.413], [5.468, 6.137, 18.193], [9.066, 6.092, 15.108], [6.059, 0.127, 13.471], [4.772, 5.732, 17.022], [4.545, 8.01, 18.515], [3.63, 7.631, 15.686], [3.928, 8.822, 16.32], [2.116, 2.704, 20.367], [5.281, 4.715, 16.362], [1.098, 1.224, 13.929], [7.942, 8.208, 17.271], [5.149, 0.239, 21.022], [0.237, 6.932, 16.78], [8.405, 0.576, 15.5], [0.585, 2.366, 17.84], [4.345, 1.168, 18.206], [3.24, 7.49, 14.398], [9.504, 3.603, 11.42], [8.12, 3.024, 14.805], [9.503, 1.368, 15.707], [0.697, 6.736, 18.047], [3.83, 10.211, 15.917], [2.785, 4.534, 18.383], [6.695, 3.693, 13.583], [0.093, 1.434, 18.695], [0.217, 0.104, 18.446], [6.492, 2.642, 20.543]]}, "structure_after_r2SCAN": {"cell_angstrom": [10.5, 10.5, 30.0], "elements": "O O Si O O O O O O O Si O O O Si Si O O Si Si O O Si Si O O Si O Si Si O Si Si Si Si Si O Si Si O Si O Si O O O O O Si O O O O O O Si O O O O O O O Si O O Si O O O O O Hf O O Hf O O O O O Hf Hf Hf O Hf O O O O Hf O O O Hf O O Hf Hf O O O O O O O Hf O O O Hf Hf Hf O O O O O O O O Hf O O O Hf Hf Hf O Hf O Hf O O Hf O O O O Hf Hf Hf O O O O O O Sc Sc B Sc B O O O O Sc O B B O O O O Sc O O B O O B O Sc", "tags": "010111010010110100001001011111000111000000000101000011110111110111111000211212212211112222212211112211211212211121122121221121121222211211221221111111111111111111111111111111", "positions_angstrom": [[8.918, 8.432, 8.502], [2.731, 1.169, 11.847], [9.775, 1.052, 7.269], [7.898, 10.111, 10.197], [9.856, 8.327, 10.903], [5.772, 0.584, 11.47], [4.837, 8.443, 8.1], [0.913, 7.93, 13.025], [6.283, 1.078, 8.716], [0.777, 1.049, 6.681], [7.197, 7.589, 12.434], [5.702, 6.305, 5.672], [1.391, 10.074, 10.225], [4.684, 6.479, 10.036], [7.134, 6.383, 6.544], [1.334, 1.861, 12.443], [3.78, 4.45, 5.417], [2.109, 9.531, 5.556], [1.842, 8.138, 6.398], [5.511, 2.351, 8.07], [8.773, 7.298, 13.049], [2.535, 3.349, 7.371], [4.111, 5.93, 6.068], [8.161, 3.63, 10.527], [6.579, 3.515, 7.848], [3.074, 9.119, 12.278], [0.611, 0.982, 9.963], [4.586, 4.58, 11.881], [10.179, 7.366, 12.147], [8.498, 8.638, 10.041], [4.159, 5.885, 7.692], [8.142, 3.76, 7.57], [2.794, 3.078, 8.94], [10.396, 4.366, 12.428], [3.675, 5.448, 10.845], [2.513, 7.689, 12.809], [8.94, 2.442, 6.969], [2.239, 0.499, 6.254], [9.228, 8.556, 6.912], [8.087, 7.658, 6.142], [5.133, 6.892, 8.535], [8.111, 5.044, 6.545], [3.501, 2.99, 6.106], [4.367, 2.756, 9.139], [4.866, 2.257, 6.596], [0.142, 1.378, 11.44], [2.849, 6.98, 5.749], [7.057, 4.662, 11.058], [3.508, 9.333, 8.43], [3.264, 0.193, 7.536], [6.653, 6.576, 8.086], [2.259, 8.384, 7.967], [7.405, 7.681, 10.813], [2.799, 6.489, 11.778], [1.281, 3.496, 12.507], [2.775, 10.205, 11.107], [0.204, 7.961, 6.454], [2.748, 4.476, 9.9], [7.611, 2.147, 10.604], [6.321, 6.321, 12.87], [6.636, 8.884, 13.164], [6.046, 9.39, 17.917], [8.663, 4.085, 9.081], [6.808, 0.81, 10.258], [3.819, 9.839, 9.931], [0.097, 5.855, 11.809], [6.126, 4.767, 12.385], [1.707, 2.054, 9.445], [9.512, 4.441, 13.78], [9.102, 10.183, 6.66], [2.8, 1.732, 5.324], [9.939, 0.973, 8.888], [10.142, 8.187, 23.96], [8.313, 0.156, 20.832], [9.564, 7.898, 16.114], [6.641, 2.94, 23.963], [1.347, 5.353, 20.789], [1.394, 4.233, 24.335], [3.142, 1.464, 22.573], [2.488, 0.344, 15.954], [10.14, 9.439, 22.377], [3.142, 2.938, 23.961], [5.995, 0.978, 17.089], [9.696, 6.776, 19.349], [3.653, 6.695, 16.516], [6.954, 4.755, 17.093], [8.392, 1.794, 24.387], [3.142, 6.715, 22.575], [6.643, 6.714, 22.575], [8.39, 9.483, 24.335], [8.392, 5.602, 22.862], [9.832, 1.901, 19.693], [10.142, 6.717, 22.571], [1.39, 1.792, 24.385], [0.944, 1.575, 15.752], [1.505, 10.61, 20.719], [6.786, 1.2, 18.958], [0.169, 3.635, 20.396], [3.142, 8.188, 23.962], [4.891, 1.792, 24.386], [3.306, 9.559, 19.192], [7.692, 10.267, 16.181], [10.141, 1.466, 22.574], [1.489, 3.417, 15.607], [6.838, 4.17, 19.1], [4.892, 7.042, 24.387], [6.583, 6.123, 19.928], [6.641, 9.438, 22.378], [10.141, 4.189, 22.38], [7.213, 6.679, 15.897], [6.666, 9.828, 19.938], [0.916, 4.571, 17.093], [6.643, 8.187, 23.962], [5.828, 7.985, 19.979], [8.677, 4.486, 16.126], [4.887, 4.233, 24.335], [8.388, 4.234, 24.337], [6.824, 2.695, 16.449], [6.642, 1.465, 22.575], [4.411, 2.953, 20.073], [8.394, 7.042, 24.387], [4.892, 0.352, 22.862], [0.5, 8.199, 20.14], [0.449, 6.081, 15.621], [3.141, 4.188, 22.377], [3.16, 4.707, 19.994], [10.052, 10.059, 20.007], [1.39, 0.353, 22.86], [4.924, 5.434, 20.799], [4.891, 5.603, 22.862], [4.891, 9.482, 24.335], [8.39, 0.353, 22.862], [6.641, 4.187, 22.379], [3.18, 6.987, 19.594], [3.351, 1.211, 19.693], [1.39, 9.483, 24.333], [7.941, 6.486, 18.306], [10.132, 4.749, 18.877], [3.142, 9.437, 22.378], [10.142, 2.938, 23.963], [2.433, 8.496, 20.556], [1.391, 5.603, 22.862], [1.39, 7.042, 24.387], [8.443, 5.921, 20.778], [7.552, 1.04, 14.167], [4.836, 0.328, 15.281], [8.656, 8.753, 19.122], [5.319, 6.158, 18.052], [8.909, 6.136, 14.934], [5.929, 0.154, 13.36], [4.622, 5.756, 16.883], [4.398, 8.083, 18.282], [3.521, 7.667, 15.538], [3.767, 8.888, 16.115], [1.921, 2.836, 20.077], [5.104, 4.741, 16.208], [1.032, 1.215, 13.846], [7.742, 8.272, 17.022], [5.013, 0.419, 20.734], [0.077, 7.079, 16.498], [8.272, 0.619, 15.284], [0.328, 2.563, 17.608], [4.203, 1.281, 17.946], [3.182, 7.423, 14.266], [9.486, 3.605, 11.384], [8.087, 3.064, 14.677], [9.382, 1.384, 15.517], [0.515, 6.894, 17.773], [3.66, 10.27, 15.738], [2.572, 4.66, 18.108], [6.644, 3.789, 13.543], [-0.143, 1.612, 18.444], [0.042, 0.29, 18.157], [6.3, 2.667, 20.279]]}, "run_times": ["melt and quench of 2 cells with the learned potential PET-MAD, 64 runs (174 atoms): 3,039 to 5,379 s each on 4 vCPUs (AMD EPYC).", "r²SCAN relaxation, 127 runs (174 atoms): 98 to 826 s each on 16 vCPUs (AMD EPYC, Intel Xeon).", "HSE06 single point, 4 runs (174 atoms): 584 to 919 s each on 16 vCPUs (AMD EPYC, Intel Xeon)."]}